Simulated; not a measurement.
{"formula": "TlCuCl2F", "space_group": "I4/mcm", "property": "magnetic ground state among collinear orders", "method": {"name": "r²SCAN", "program": "dft", "known_error": "On insulators without a U in our tests, it told rightly whether a magnet has a net moment or is an antiferromagnet in 124 of 135, missed measured ordered moments by 0.4 μB on average, and gave an order to 9 of 22 that really have none. Its competing phases and elements may have used any of our builds. Put on one zero, their energies agreed within 0.13 meV per atom in nine of ten, but about one magnetic run in fifty ended in another state."}, "notes": ["The moments are spins alone, and a site's is that within a sphere whose radius is about 0.4 of its atom's shortest bond.", "The values with spin–orbit coupling rest on a further run, with no atom moved and the spins started along c. All the others leave it out.", "r²SCAN binds monovalent Cu in halides too weakly against divalent Cu and the metal, by 0.3 to 0.5 eV for each Cu atom in our tests against measurement. So it makes the real CuCl, CuBr and CuI unstable, and halides with less Cu too stable."], "caution": "Some of these results are doubtful; see the notes after them.", "structure": {"cell": {"a": 7.415, "c": 7.683}, "sites": [["Tl", "4a", 0, 0, 0.25], ["Cu", "4d", 0, 0.5, 0], ["Cl", "8h", 0.2148, 0.7148, 0], ["F", "4b", 0, 0.5, 0.25]], "relaxed_in": "r²SCAN", "starting_structure": "a calculated one, made by putting other elements into a structure from the Materials Project or the Crystallography Open Database and relaxing it with the learned potential PET-OMat"}, "values": {"magnetic_order": "antiferromagnetic", "kind_of_order_is_decided_in_this_method": true, "net_moment_μB_per_formula_unit": 0.0, "site_moments_μB": {"Cu": [0.61, -0.61], "Cl": [0.06, -0.06]}, "with_spin_orbit": {"sizes_of_spin_moments_μB": {"Cu": 0.61}}, "without_it_on_the_same_k_points": {"sizes_of_spin_moments_μB": {"Cu": 0.61}}, "list_of_orders": [{"order": "the ground state's order (spins opposed in all of the Cu–Cu pairs at 3.86 Å and none at 5.21 Å)", "energy_meV_per_magnetic_atom": -108}, {"order": "spins opposed in all of the Cu–Cu pairs at 3.86 Å and half at 5.21 Å", "energy_meV_per_magnetic_atom": -100}, {"order": "spins opposed in all of the Cu–Cu pairs at 3.86 Å and all at 5.21 Å", "energy_meV_per_magnetic_atom": -94}, {"order": "spins opposed in half of the Cu–Cu pairs at 3.86 Å and half at 5.21 Å", "energy_meV_per_magnetic_atom": -55}, {"order": "parallel spins", "energy_meV_per_magnetic_atom": 0}]}, "ground_state": {"method": "r²SCAN", "program": "dft", "energy_above_hull_meV_per_atom": 9}, "notes_on_the_results": {"notes": ["By their coarse meshes of k-points, the list's energies can be several meV off.", "Spins are opposed in all of the Cu–Cu pairs at 3.84 Å and in none at 5.24 Å. The spins form alternating (001) layers, 3.8 Å apart. The pairs that Cl or F bridges at over 140° are Cu–F–Cu at 3.84 Å (180°), all opposed; and Cu–Cl–Cu at 5.24 Å (180°), all parallel.", "This is the lowest state found from eight collinear starts. The list's distances and energies, per Cu, are from rougher runs with fewer k-points, on the structure relaxed from parallel spins. With the two compared states relaxed and with the full k-points, this state lies 112 meV per Cu below parallel spins. The list leaves out further states, from +0.7 up. In the list, the state at 0 is a metal.", "Without a U, the gap in r²SCAN of a compound with moments on an open d shell can be several times too narrow."]}}